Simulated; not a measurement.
{"formula": "AgGa4Al5", "space_group": "C2/m", "property": "plasma frequency and Fermi velocity", "method": {"name": "r²SCAN", "program": "The DFT code and BoltzTraP2 26.3.1", "known_error": "In our tests on 28 metals, its plasma frequencies missed the measured ones by 13% in the median and were mostly too high, most of all in the magnets Fe and FeSn, at 1.7 and 2.6 times the measured."}, "notes": ["BoltzTraP2 interpolated the bands from 16345 irreducible k-points. The sums over the Fermi surface are at 300 K, without spin–orbit coupling. The plasma frequency is Drude's, unscreened. All electrons are taken to have one mean free path λ, which isn't calculated. Correlations that make electrons heavier are left out."], "values": {"plasma_frequency_eV": 9.01, "rms_fermi_velocity_1e5_m_per_s": 12.5, "resistivity_times_mean_free_path_1e-16_ohm_m2": 8.06, "lowest_plasma_frequency_eV": 7.83, "highest_plasma_frequency_eV": 9.57, "resistivity_times_mean_free_path_along_best_axis_1e-16_ohm_m2": 7.22, "resistivity_times_mean_free_path_along_worst_axis_1e-16_ohm_m2": 10.4}, "structure": {"cell": {"a": 5.065, "b": 2.925, "c": 22.356, "beta": 94.15}, "sites": [["Ag", "2a", 0, 0, 0], ["Ga", "4i", 0.2005, 0, 0.601], ["Ga", "4i", 0.3984, 0, 0.1986], ["Al", "2d", 0, 0.5, 0.5], ["Al", "4i", 0.0985, 0, 0.2977], ["Al", "4i", 0.3013, 0, 0.9008]], "relaxed_in": "r²SCAN", "starting_structure": "a calculated one from the Alexandria database"}, "ground_state": {"method": "r²SCAN", "program": "dft", "energy_above_hull_meV_per_atom": 75, "magnetic_order": "none"}, "notes_on_the_results": {"notes": ["The plasma frequency is 9.57 eV along a, 9.53 along b and 7.83 normal to the ab plane, with a root mean square of 9.01. On their own k-mesh, these sums have 0.33 states per eV and atom at the Fermi level.", "The resistivity times λ is 7.22 × 10⁻¹⁶ Ω m² along a, 7.27 along b and 10.4 normal to the ab plane, with a harmonic mean of 8.06.", "The remaining notes are on the crystal's structure and ground state.", "The crystal's structure is within 0.1 Å of space group R-3m."]}, "run_times": {"this_property": ["r²SCAN single point with band energies, 25 runs (10 atoms, 338 k-points): from 10 s (bands at 386 k-points) to 34 s (bands at 1,634 k-points) on 16 vCPUs (AMD EPYC), summing to 9.5 min.", "BoltzTraP2, band interpolation and Boltzmann transport, 4 runs (10 atoms, 10 bands): from 15 s (140 irreducible k-points) to 48 s (2,624 irreducible k-points) on 4 vCPUs (AMD EPYC), summing to 99 s.", "BoltzTraP2, band interpolation and Boltzmann transport, 2 runs (10 atoms, 10 bands): 4.5 min (7,417 irreducible k-points) and 14 min (16,345 irreducible k-points) on 32 vCPUs.", "Together these used 13 vCPU-hours."]}}